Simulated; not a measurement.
{"what": "The least recoil energy that knocks O off a surface, as in sputtering and in the ion step of plasma atomic layer etching", "surface": "hydroxylated α-Al₂O₃(0001), with 15.3 bridging OH per nm²", "kick": "It's given to the O atom, along the outward normal.", "series": "Other records change the material, its ending, the modifier, its coverage, the kicked atoms or the angle.", "method": "Born–Oppenheimer molecular dynamics in plane-wave PAW DFT, with r²SCAN in VASP, a cutoff of 400 eV and no dipole correction. It has Γ alone, Gaussian smearing of 0.08 eV, whose free energy it follows, and the PAW files Al, H and O.", "search": "The kicked atoms are given one common velocity, and the rest start still, at 0 K. Velocity Verlet moves them on VASP's forces, with no thermostat and a time step that keeps each move under about 0.1 Å. As bonds stretch, the electrons are solved again from spin-polarised starts, and a lower state is taken. A trial near the threshold then goes back to about where that state became the lower. The energy that it still gains is added to the outward motion of the kicked atoms and their ligands. A trial ends once the leading atom has turned back, or has come clear, with whatever it carries, by 2.5 Å more than the covalent radii's sum and at least 4 Å, or by 0.8 Å less once it's over the whole slab and pulled by under 0.2 eV/Å. One that does neither in 1.6 ps or 700 steps, or that nears the slab's next image, counts as not leaving. One that is clear counts as leaving if it has energy to spare. That is its kinetic energy along the normal, less the binding that remains and the numerical drift of the total energy, of which a hot molecule, or one with atoms that weren't kicked, is charged only its rise's share. The binding comes from the slab and the fragment calculated apart, each neutral and as it stands. Kicks are tried until one that takes it off and one that doesn't lie within 6%. That assumes that a stronger kick never does less, which can fail where the atom runs into others or can take them with it. Where that seemed likely, a weaker kick was tried too.", "limits": "This is one site and one direction, and counts only the first flight. What leaves is taken to be neutral, and the electrons stay in their lowest state that was found. Their total spin is free to change, which a real flight may be too quick for, and would then cost more. There are no vibrations, which would spread the threshold, and no spin–orbit coupling, which would lower it for a heavy open-shell atom. It isn't the ion energy at which sputtering begins, since an ion passes on only part of its energy, and that has to be turned outwards.", "check_against_measurements": "Three thresholds in r²SCAN were checked against electron-beam damage. A threshold's largest part is the energy to free an atom, which was checked by 24 elements' cohesive energies, without zero-point or spin–orbit terms. In r²SCAN those are a mean of 0.36 eV (6%) off, and the differences between elements 0.51 eV (25%), of which 94% have the right sign. The three thresholds meet the marks that were set beforehand, and those differences miss theirs, of 20%. Neither check has a surface of this sort, so it's unchecked.", "slab": "Al₄₉H₂₁O₈₄, over 137 Å². The slab was cut from the bulk crystal, with 4 Al–O₃–Al layers, of which the lowest is held. Each outer Al was replaced by three H. Its back is bare and relaxed. Its lattice is r²SCAN+rVV10's, from our DFT code. Its free atoms were relaxed in r²SCAN in VASP, to a largest force of 0.03 eV/Å.", "threshold_in_r²SCAN": {"eV": 25.6, "between_eV": [25.63, 26.53], "found": "where the spare energy vanishes, by interpolation", "the_O_leaves_just_above_it_as": "O", "ratio_to_the_frozen_removal_energy": 2.47}, "the_kicked_atoms": {"about": "In r²SCAN, before the kick. Bonds are judged by distance, up to 1.25 times the covalent radii's sum, but none is counted between a compound's cations, and only one for an H on a non-metal. Bader's charges scatter by about 0.1 e between like atoms.", "kicked_mass_Da": 16.0, "depth_of_the_O_under_the_highest_atom_Å": 3.02, "bonds_to_the_rest_Å": {"O–Al": [1.85, 1.89, 1.94, 1.97]}, "in_the_way": "Going straight, a kicked O would pass 1.48 Å from Al 105. They're 1.94 Å apart at rest, and their covalent radii sum to 1.87. So it probably has to squeeze past, and the threshold may not be a measure of its bonds alone.", "Bader_charges_e": {"the_kicked_O": -1.67, "mean_of_the_atoms_that_hold_it": {"Al": 2.5}}, "the_slab's_gap_on_these_k_points_eV": 5.17}, "frozen_removal_energy": {"about": "The energy to take the kicked atoms far away with every atom frozen, theirs and the slab's, as single points on the r²SCAN structure. The slab and the free atoms are each neutral, and each the lowest that a few starting spins led to. The other methods start from r²SCAN's electronic states, and only rVV10 has long-range dispersion. Nothing relaxes, so it's more than a desorption energy.", "eV": {"r²SCAN": 10.36, "r²SCAN+rVV10": 10.48, "PBEsol": 10.36, "RPBE": 9.27, "HSE06": 9.89}, "the_methods": "agree that it costs energy", "spread_eV": 1.21, "spread_%_of_r²SCAN's": 11.7, "moments_in_r²SCAN_μB": {"free O": 2, "the slab that is left": 0.0}}, "trials_in_r²SCAN": [{"kick_eV": 14.8, "outcome": "the O turned back", "after_fs": 26, "steps_calculated": 24, "highest_rise_Å": 1.43, "drift_of_the_total_energy_%_of_the_kick": 0.6}, {"kick_eV": 18.5, "outcome": "the O turned back", "after_fs": 29, "steps_calculated": 29, "highest_rise_Å": 1.66, "drift_of_the_total_energy_%_of_the_kick": 0.5}, {"kick_eV": 23.12, "outcome": "the O turned back", "after_fs": 46, "steps_calculated": 46, "highest_rise_Å": 2.36, "gained_by_changes_of_spin_state_eV": 0.03, "drift_of_the_total_energy_%_of_the_kick": 0.5}, {"kick_eV": 24.77, "outcome": "the O turned back", "after_fs": 90, "steps_calculated": 119, "highest_rise_Å": 3.67, "gained_by_changes_of_spin_state_eV": 0.09, "drift_of_the_total_energy_%_of_the_kick": 1.1}, {"kick_eV": 25.63, "outcome": "O comes clear, but would fall back", "after_fs": 147, "steps_calculated": 131, "highest_rise_Å": 6.69, "kinetic_energy_along_the_normal_eV": 0.28, "binding_that_remains_eV": 0.17, "spare_eV": -0.02, "gained_by_changes_of_spin_state_eV": 0.06, "drift_of_the_total_energy_%_of_the_kick": 0.5}, {"kick_eV": 26.53, "outcome": "O leaves", "after_fs": 104, "steps_calculated": 103, "highest_rise_Å": 6.82, "kinetic_energy_along_the_normal_eV": 1.7, "binding_that_remains_eV": 0.12, "spare_eV": 1.4, "gained_by_changes_of_spin_state_eV": 0.04, "drift_of_the_total_energy_%_of_the_kick": 0.7}, {"kick_eV": 30.44, "outcome": "O leaves", "after_fs": 66, "steps_calculated": 81, "highest_rise_Å": 6.63, "kinetic_energy_along_the_normal_eV": 5.55, "binding_that_remains_eV": 0.45, "spare_eV": 4.96, "gained_by_changes_of_spin_state_eV": 0.07, "drift_of_the_total_energy_%_of_the_kick": 0.5}, {"kick_eV": 35.84, "outcome": "O leaves", "after_fs": 48, "steps_calculated": 79, "highest_rise_Å": 6.52, "kinetic_energy_along_the_normal_eV": 11.5, "binding_that_remains_eV": 0.75, "spare_eV": 10.7, "gained_by_changes_of_spin_state_eV": 0.07, "drift_of_the_total_energy_%_of_the_kick": 0.1}], "the_slowest_flight_that_left": {"about": "In r²SCAN, after the kick of 26.53 eV. The rise, the kinetic energy and the pull are along the normal, for the centre of mass of the kicked atoms with any ligands that hung on them, less any that have broken away. Their moment is that within the PAW spheres, which hold only part of it.", "columns": ["fs", "rise_Å", "kinetic_energy_eV", "the_cell's_potential_energy_eV", "pull_back_eV_per_Å", "moment_μB"], "rows": [[3.06, 0.54, 23.88, 2.63, 9.86, 0.0], [6.45, 1.07, 16.68, 9.15, 16.08, 0.0], [10.69, 1.58, 8.42, 14.44, 13.96, 0.28], [16.47, 2.07, 4.73, 13.71, 3.46, 0.64], [23.38, 2.56, 3.7, 14.72, 1.24, 0.71], [31.31, 3.07, 3.22, 17.2, 0.73, 0.83], [39.39, 3.56, 2.92, 18.17, 0.58, 1.02], [47.4, 4.02, 2.57, 18.52, 0.75, 1.18], [57.21, 4.55, 2.29, 19.45, 0.36, 1.3], [65.91, 5.0, 2.14, 19.28, 0.3, 1.25], [76.62, 5.53, 1.98, 18.74, 0.33, 1.23], [86.69, 6.01, 1.81, 19.9, 0.3, 1.33], [98.64, 6.56, 1.71, 19.29, 0.1, 1.43]], "hardest_pull_eV_per_Å": 16.71, "at_a_rise_of_Å": 1.33, "as_O_comes_clear": {"angle_from_the_normal_deg": 8, "kinetic_energy_of_its_sideways_motion_eV": 0.04, "kinetic_energy_of_the_slab_eV": 5.39, "largest_move_of_an_atom_of_the_slab_Å": 2.08}}, "least_energy_of_a_particle_that_could_give_the_kick": {"about": "By the kinematics of one elastic head-on collision, from the r²SCAN threshold. They hold only for one direct hit from behind the atom, as by an electron that has crossed a thin foil, and aren't thresholds for a plasma's ions.", "an_ion_eV": {"He": 40.0, "Ne": 26.0, "Ar": 31.4, "Kr": 47.6, "Xe": 66.2}, "an_electron_keV": 161.0}, "tests_of_the_method": {"The frozen removal energy in r²SCAN on a shifted 2×2 mesh": {"eV": 10.38, "difference_eV": 0.03, "difference_%": 0.2}}, "structure": {"about": "In Å, with atoms counted from 0.", "cell": [[12.576, 0.0, 0.0], [-6.288, 10.891, 0.0], [0.0, 0.0, 21.5]], "symbols": ["Al", "Al", "Al", "Al", "Al", "Al", "Al", "O", "O", "O", "O", "O", "O", "O", "O", "O", "O", "O", "O", "O", "O", "O", "O", "O", "O", "O", "O", "O", "Al", "Al", "Al", "Al", "Al", "Al", "Al", "Al", "Al", "Al", "Al", "Al", "Al", "Al", "O", "O", "O", "O", "O", "O", "O", "O", "O", "O", "O", "O", "O", "O", "O", "O", "O", "O", "O", "O", "O", "Al", "Al", "Al", "Al", "Al", "Al", "Al", "Al", "Al", "Al", "Al", "Al", "Al", "Al", "O", "O", "O", "O", "O", "O", "O", "O", "O", "O", "O", "O", "O", "O", "O", "O", "O", "O", "O", "O", "O", "Al", "Al", "Al", "Al", "Al", "Al", "Al", "Al", "Al", "Al", "Al", "Al", "Al", "Al", "O", "O", "O", "O", "O", "O", "O", "O", "O", "O", "O", "O", "O", "O", "O", "O", "O", "O", "O", "O", "O", "H", "H", "H", "H", "H", "H", "H", "H", "H", "H", "H", "H", "H", "H", "H", "H", "H", "H", "H", "H", "H"], "positions": [[0.001, 0.0, 2.0], [-0.897, 4.668, 2.0], [-1.796, 9.335, 2.0], [3.594, 3.112, 2.0], [2.696, 7.78, 2.0], [8.085, 1.556, 2.0], [7.187, 6.224, 2.0], [-3.37, 9.925, 2.137], [2.019, 3.702, 2.137], [1.121, 8.369, 2.137], [6.511, 2.146, 2.137], [5.612, 6.814, 2.137], [11.002, 0.59, 2.137], [-2.472, 5.258, 2.137], [3.871, 1.453, 2.137], [2.972, 6.121, 2.137], [2.074, 10.788, 2.137], [7.464, 4.565, 2.137], [6.565, 9.233, 2.137], [-0.621, 3.009, 2.137], [-1.519, 7.677, 2.137], [1.299, 1.069, 2.137], [0.401, 5.737, 2.137], [-0.498, 10.404, 2.137], [4.892, 4.181, 2.137], [3.994, 8.848, 2.137], [9.383, 2.625, 2.137], [-4.091, 7.293, 2.137], [0.899, 2.594, 3.002], [0.001, 7.261, 3.002], [5.39, 1.038, 3.002], [4.492, 5.705, 3.002], [3.594, 10.373, 3.002], [8.984, 4.149, 3.002], [-4.49, 8.817, 3.002], [2.696, 0.519, 3.279], [1.798, 5.187, 3.28], [0.899, 9.855, 3.28], [6.288, 3.631, 3.279], [5.39, 8.298, 3.279], [10.78, 2.075, 3.279], [-2.695, 6.743, 3.28], [0.614, 4.045, 4.276], [-0.284, 8.712, 4.275], [5.105, 2.489, 4.275], [4.207, 7.156, 4.276], [9.596, 0.933, 4.275], [8.698, 5.6, 4.275], [-4.775, 10.268, 4.275], [-0.216, 1.621, 4.278], [-1.114, 6.288, 4.278], [4.276, 0.065, 4.278], [3.377, 4.732, 4.278], [2.479, 9.4, 4.278], [7.868, 3.176, 4.278], [6.97, 7.844, 4.278], [2.298, 2.116, 4.275], [1.399, 6.783, 4.275], [6.789, 0.56, 4.275], [5.891, 5.227, 4.275], [4.992, 9.895, 4.275], [10.382, 3.672, 4.275], [-3.092, 8.339, 4.275], [-6.287, 10.89, 5.152], [-0.897, 4.667, 5.153], [-1.795, 9.334, 5.152], [3.595, 3.11, 5.153], [2.696, 7.777, 5.153], [8.085, 1.555, 5.153], [7.188, 6.222, 5.152], [0.895, 2.594, 5.61], [-0.003, 7.261, 5.61], [5.387, 1.038, 5.61], [4.489, 5.705, 5.61], [3.589, 10.373, 5.611], [8.979, 4.149, 5.61], [-4.494, 8.817, 5.611], [-0.624, 3.233, 6.462], [-1.523, 7.9, 6.462], [3.867, 1.677, 6.462], [2.969, 6.344, 6.462], [8.358, 0.121, 6.462], [7.46, 4.788, 6.462], [6.562, 9.456, 6.462], [1.112, 0.964, 6.464], [0.214, 5.631, 6.465], [-0.684, 10.298, 6.464], [4.705, 4.075, 6.464], [3.807, 8.742, 6.465], [9.196, 2.519, 6.465], [8.298, 7.186, 6.464], [2.202, 3.59, 6.467], [1.304, 8.257, 6.467], [6.693, 2.034, 6.467], [5.795, 6.701, 6.467], [11.184, 0.478, 6.467], [-2.29, 5.145, 6.467], [-3.187, 9.813, 6.467], [2.696, 0.517, 7.391], [1.797, 5.185, 7.391], [0.899, 9.852, 7.391], [6.288, 3.628, 7.391], [5.391, 8.296, 7.391], [10.78, 2.073, 7.391], [-2.694, 6.741, 7.391], [12.553, 0.02, 7.722], [-0.921, 4.688, 7.723], [-1.819, 9.355, 7.722], [3.57, 3.132, 7.723], [2.672, 7.799, 7.723], [8.061, 1.576, 7.723], [7.164, 6.243, 7.722], [2.45, 1.998, 8.612], [1.551, 6.666, 8.612], [6.941, 0.442, 8.612], [6.043, 5.109, 8.612], [5.145, 9.777, 8.612], [-2.041, 3.554, 8.612], [-2.94, 8.222, 8.612], [-4.77, 10.44, 8.569], [0.619, 4.216, 8.57], [-0.279, 8.882, 8.569], [5.11, 2.659, 8.57], [4.212, 7.327, 8.57], [9.602, 1.104, 8.57], [8.704, 5.771, 8.57], [-2.217, 10.878, 8.626], [3.173, 4.655, 8.626], [2.274, 9.322, 8.626], [7.664, 3.099, 8.626], [6.766, 7.766, 8.625], [-0.421, 1.543, 8.625], [-1.319, 6.211, 8.626], [2.84, 1.713, 9.446], [1.94, 6.381, 9.447], [7.329, 0.158, 9.447], [6.432, 4.826, 9.447], [5.534, 9.493, 9.446], [-1.652, 3.269, 9.447], [-2.552, 7.938, 9.447], [0.792, 4.461, 9.482], [-0.107, 9.128, 9.481], [5.283, 2.906, 9.481], [4.384, 7.574, 9.482], [9.774, 1.35, 9.482], [8.876, 6.017, 9.482], [-4.599, 10.686, 9.481], [0.333, 2.161, 8.656], [-0.565, 6.829, 8.657], [4.825, 0.605, 8.656], [3.927, 5.274, 8.656], [3.028, 9.941, 8.656], [8.418, 3.717, 8.656], [7.519, 8.384, 8.656]], "held_atoms": [0, 1, 2, 3, 4, 5, 6, 7, 8, 9, 10, 11, 12, 13, 14, 15, 16, 17, 18, 19, 20, 21, 22, 23, 24, 25, 26, 27, 28, 29, 30, 31, 32, 33, 34], "kicked_atoms": [84], "direction_of_the_kick": [0, 0, 1], "moves_of_over_0.2_Å_by_the_end_of_the_trial_at_26.53_eV": {"O 48": [0.0, 0.11, 0.25], "Al 63": [-0.06, -0.04, 0.2], "Al 66": [-0.07, 0.07, 0.22], "Al 70": [-0.04, 0.18, -0.1], "O 79": [-0.09, 0.06, 0.34], "O 83": [0.06, 0.03, 0.23], "O 84": [0.18, 1.33, 6.82], "Al 103": [-0.07, -0.05, -0.2], "Al 105": [0.26, -0.14, 0.64], "Al 106": [0.05, -0.22, 0.08], "Al 108": [0.26, -0.16, 0.78], "O 112": [1.16, 0.77, 1.46], "O 117": [0.45, -0.39, 0.16], "O 119": [-0.28, -0.26, 1.39], "O 122": [0.35, -0.04, 0.06], "O 126": [-0.26, -0.04, 0.2], "O 131": [0.34, 0.05, 0.93], "H 133": [0.32, 1.9, 0.76], "H 134": [-0.21, -0.16, -0.04], "H 137": [-0.61, 0.06, 0.13], "H 138": [0.8, -0.74, -0.22], "H 139": [-0.95, 0.85, -0.21], "H 140": [0.04, -0.88, -0.2], "H 141": [0.23, -0.42, -0.04], "H 142": [0.45, -0.19, 0.07], "H 143": [-0.03, -0.32, 0.01], "H 146": [0.46, -0.25, 0.67], "H 147": [0.0, -0.97, 1.72], "H 149": [-0.38, -0.18, 0.71], "H 150": [0.02, -0.02, -0.25], "H 153": [-0.58, -0.02, 0.81]}}, "run_times": ["r²SCAN relaxation in VASP (154 atoms): 444 s on 32 vCPUs (AMD EPYC).", "single point in VASP (r²SCAN), 8 runs (153 to 154 atoms): 85 to 382 s each on 32 vCPUs (AMD EPYC, Intel Xeon).", "single points of a free atom or molecule in VASP, in several spin states (r²SCAN) (1 atoms): 37 s on 16 vCPUs (AMD EPYC).", "a leg of a r²SCAN trajectory in VASP, 19 runs (154 atoms): 985 to 5,370 s each on 32 vCPUs (AMD EPYC, Intel Xeon).", "single points in VASP (r²SCAN, r²SCAN+rVV10, PBEsol, RPBE), 2 runs (153 to 154 atoms): 168 to 183 s each on 32 vCPUs (AMD EPYC).", "single points of a free atom or molecule in VASP, in several spin states (r²SCAN, r²SCAN+rVV10, PBEsol, RPBE) (1 atoms): 45 s on 16 vCPUs (AMD EPYC).", "r²SCAN single point in VASP, with Bader's charges by critic2 (154 atoms): 160 s on 32 vCPUs (AMD EPYC).", "single points in VASP (r²SCAN, HSE06), 2 runs (153 to 154 atoms): 615 to 647 s each on 32 vCPUs (AMD EPYC).", "single points of a free atom or molecule in VASP, in several spin states (r²SCAN, HSE06) (1 atoms): 55 s on 16 vCPUs (AMD EPYC)."]}